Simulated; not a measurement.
{"formula": "NbPtGa2", "space_group": "P4/mmm", "property": "optical response and colour of a metal", "method": {"name": "r²SCAN", "program": "dft", "known_error": "In our tests on 21 metals, its reflectance near 633 nm missed the measured one by 4 percentage points in the median, but by 19 to 28 in copper, TiN and AuAl₂, and in an earlier test by 38 in VN."}, "notes": ["The spectrum is that of independent particles, without local fields or spin–orbit coupling. The free electrons' damping isn't calculated, but taken as 0.1 eV. The transitions between bands are smeared by 0.1 eV, and their lifetimes, which would smooth peaks and dips, are left out.", "A reflectance is a flat surface's at normal incidence, and the colour is that of its mirror reflection in daylight. They and ε are means over polarisations. The film is free-standing and has that mean ε, and the sunlight is AM1.5G. The sphere is far smaller than the wavelength, and a value for a range is a mean over photon energy. The dip is the lowest clear local minimum from 390 to 750 nm, and its place is only rough.", "The lowest plasmon is taken as the first energy at which ε₁ rises through zero with an ε₂ under 2, or under 5 if that zero is sharp. The strongest peak of energy loss can lie far higher. Over 8 eV ε₁ often grazes zero, so the plasmon can be many eV wide, and another zero could have counted. Its energy hasn't been tested against measurement."], "values": {"unscreened_plasma_energy_of_free_electrons_eV": 5.1, "least_unscreened_plasma_energy_over_polarisations_eV": 4.79, "polarisation_of_plasmon_and_onset": "none, as they are those of the mean ε", "lowest_plasmon_eV": 17.23, "interband_onset_eV": null, "reflectance_percent": {"450 nm": 50, "550 nm": 52, "633 nm": 52, "650 nm": 51}, "permittivity_at_633_nm": {"ε1": 5.7, "ε2": 19}, "dip_in_reflectance": {"wavelength_nm": 400, "reflectance_percent": 45}, "interband_ε2": {"0.5 eV": 26, "0.75 eV": 20, "1 eV": 22, "1.25 eV": 22, "1.5 eV": 22, "2 eV": 18, "3 eV": 15, "5 eV": 14}, "colour_CIELAB": {"L*": 77, "a*": -1, "b*": 3, "C*": 3}, "sunlight_absorbed_by_an_opaque_piece_percent": 45, "daylight_through_a_10_nm_film_percent": 23, "width_of_hyperbolic_range_eV": 0.0, "absorption_of_a_small_sphere_in_water_um2_per_um3": {"400 to 700 nm": 13, "700 to 1350 nm": 5.2}, "mean_interband_ε2_from_800_to_2500_nm": 22}, "structure": {"cell": {"a": 4.071, "c": 3.758}, "sites": [["Nb", "1a", 0, 0, 0], ["Pt", "1c", 0.5, 0.5, 0], ["Ga", "2e", 0, 0.5, 0.5]], "relaxed_in": "r²SCAN", "starting_structure": "a calculated one from the Alexandria database"}, "ground_state": {"method": "r²SCAN", "program": "dft", "energy_above_hull_meV_per_atom": 122, "magnetic_order": "none"}, "notes_on_the_results": {"notes": ["The free electrons' plasma energy is 5.10 eV (5.2 across c and 4.8 along c). The mean ε₁ first rises through zero at 1.08 eV, but with an ε₂ of 24 that is too damped to count as a plasmon. The lowest zero that is sharp, or has little loss, is the plasmon at 17.23 eV.", "Up to 8 eV, the mean ε₂ of the transitions between bands has local peaks of 19 at 3.3 eV and 16 at 4.7 eV. It is already over 1 at 0.3 eV, the lowest energy that is looked at, so no onset is given. A clear window, in which it stays under 1 just above the plasmon, is looked for only where the plasmon lies under 5 eV.", "At 633 nm, by axis, ε is −0.78 + 21i across c and 19 + 14i along c. Depending on the polarisation, it reflects 55% across c and 46% along c, a contrast of 10 points by the unrounded values.", "Between 0.5 and 5 eV, a small sphere of it in water absorbs with its most prominent peak at 4.28 eV, where its cross-section for each volume is 31 μm² per μm³ and ε is −1.1 + 12i for the polarisation that absorbs most. By 5 eV that cross-section has risen further, to 39. The sphere's plasmon needs ε₁ near −3.5 and a small ε₂.", "From 0.93 eV to 2.90 eV, ε₁ is negative for one polarisation and positive for another, and that is the widest of several such stretches. But to count as hyperbolic it has to be larger in size than ε₂ in both, and no such range is 0.05 eV wide. Within that stretch it comes nearest at 0.95 eV, where ε is −6.4 + 31i across c and 1.8 + 8.9i along c."]}, "run_times": {"this_property": ["r²SCAN single point with independent-particle optics (4 atoms, 972 k-points, 60 bands, k·p interpolation between the k-points): 72 s on 4 vCPUs (Intel Xeon)."]}}